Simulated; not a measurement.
{"formula": "Zn2In2Sn", "space_group": "P2/m", "property": "relaxed structure and formation energy", "method": {"name": "r²SCAN", "program": "dft", "known_error": "On alloys and other crystals with few anions or none in our tests, it missed measured formation enthalpies by 0.05 eV per atom and volumes by 1.5% on average. Its competing phases and elements may have used any of our builds. Put on one zero, their energies agreed within 0.13 meV per atom in nine of ten, but about one magnetic run in fifty ended in another state."}, "notes": ["The values with spin–orbit coupling rest on a further run, with no atom moved. All the others leave it out.", "The hull is built from a list of measured and predicted phases of these elements, in the same method. Most of those were relaxed by a learned potential and then loosely by DFT, which in a few left the potential's cell as it was.", "The states at the Fermi level are averaged over about 0.1 eV.", "The formation energy is relative to hcp Zn, tetragonal In and grey Sn.", "Our list of phases has no other structure of this formula, so none was compared.", "r²SCAN puts grey tin, the reference for Sn, about 0.1 eV per atom too far below white tin, the metal (against the real difference in Mehl et al., arXiv:2010.07168). So a metal's formation energy can be about 0.1 eV too high for each Sn atom, as our fit to measured intermetallics also finds, with a wide scatter. That changes its energy above the hull only where elemental Sn is a competing phase."], "caution": "Some of these results are doubtful; see the notes after them.", "structure": {"cell": {"a": 4.232, "b": 3.987, "c": 6.944, "beta": 106.4}, "sites": [["Zn", "2m", 0.2055, 0, 0.4043], ["In", "2n", 0.3705, 0.5, 0.7478], ["Sn", "1a", 0, 0, 0]], "relaxed_in": "r²SCAN", "before_relaxation": {"source": "a calculated one from the Alexandria database", "space_group": "P2/m", "cell": {"a": 4.323, "b": 3.514, "c": 7.806, "beta": 105.04}, "sites": [["Zn", "2m", 0.2016, 0, 0.401], ["In", "2n", 0.3773, 0.5, 0.7521], ["Sn", "1a", 0, 0, 0]]}}, "values": {"formation_energy_eV_per_atom": 0.119, "energy_above_hull_meV_per_atom": 126, "cohesive_energy_eV_per_atom": 2.08, "band_gap_eV": 0.0, "states_at_fermi_level_per_eV_per_atom": 0.38, "unenhanced_sommerfeld_coefficient_mJ_per_K2_per_mol_of_atoms": 0.91, "density_g_per_cm3": 7.08, "volume_Å3_per_atom": 22.48, "magnetic_order": "none", "formation_energy_with_spin_orbit_eV_per_atom": 0.12, "band_gap_with_spin_orbit_eV": 0.0, "states_at_fermi_level_with_spin_orbit_per_eV_per_atom": 0.38, "dimensions_of_bonding": 3, "is_polar": false, "nearest_neighbours_Å": {"Zn–Zn": 2.47, "Zn–Sn": 2.69, "Zn–In": 3.03}, "neighbours": {"Zn": "2 Zn at 2.47 Å, 1 Sn at 2.69 Å and 6 In (2 at 3.03, 2 at 3.06 and 2 at 3.09 Å)", "In": "6 Zn (2 at 3.03, 2 at 3.06 and 2 at 3.09 Å), 4 Sn (2 at 3.32 and 2 at 3.39 Å) and 1 In at 3.36 Å", "Sn": "2 Zn at 2.69 Å (180° apart) and 8 In (4 at 3.32 and 4 at 3.39 Å)"}, "shortest_distances_of_other_pairs_Å": {"Sn–Sn": 3.99}, "lowest_mixture_of_other_formulas": [{"formula": "ZnIn2", "space_group": "Fm-3m", "share_of_atoms": 0.6, "formation_energy_eV_per_atom": -0.011, "structure_is_from": "Alexandria"}, {"formula": "Sn", "share_of_atoms": 0.2}, {"formula": "Zn", "share_of_atoms": 0.2}], "energy_above_that_mixture_meV_per_atom": 126}, "notes_on_the_results": {"notes": ["DFT reaches this structure both by itself and after a learned potential has taken the relaxation's first steps. No distortion of lower symmetry was looked for, except any that an order of spins or orbitals brings, so the crystal may be unstable against one.", "In a separate calculation of its elastic constants at 0 K, a strain lowered the structure's energy, so it came out mechanically unstable. These values are for it undistorted.", "The crystal's relaxation moved far from the starting structure.", "No lower state came from starting with parallel spins."]}, "run_times": {"relaxation_and_ground_state": ["The learned potential PET-MAD, first guess at the structure, which DFT may not use (5 atoms): 15 s on 4 vCPUs (Intel Xeon).", "r²SCAN single point, 5 runs (5 atoms): from 10 s (280 k-points, light settings) to 13 s (280 k-points, spin-polarised, light settings) on 4 vCPUs (Intel Xeon), summing to 59 s.", "r²SCAN relaxation, 3 runs (5 atoms): from 10 s (324 k-points, 7 steps) to 30 s (780 k-points, 7 steps) on 16 vCPUs (Intel Xeon), summing to 61 s.", "r²SCAN relaxation, 5 runs (5 atoms): from 15 s (120 k-points, 9 steps) to 28 s (140 k-points, 14 steps) on 4 vCPUs (Intel Xeon), summing to 1.7 min.", "r²SCAN single point with band energies (5 atoms, 378 k-points, bands at 561 k-points): 31 s on 16 vCPUs (Intel Xeon).", "r²SCAN single point with density of states (5 atoms, 180 k-points, 1,440-point k-mesh for the density of states): 10 s on 16 vCPUs (Intel Xeon).", "r²SCAN+SOC single point with density of states (5 atoms, 180 k-points, 1,440-point k-mesh for the density of states): 33 s on 16 vCPUs (Intel Xeon).", "Together these used 48 vCPU-minutes."]}}